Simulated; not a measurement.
{"formula": "Ta2Ni9Ge", "space_group": "P4/mmm", "property": "magnetic ground state among collinear orders", "method": {"name": "r²SCAN", "program": "dft", "known_error": "On metals of V to Ni other than oxides and halides in our tests, it told rightly whether a magnet has a net moment or is an antiferromagnet in 82 of 96, made strong magnets' net moments 14% too large on average, and gave moments to 13 of 22 that have no magnetic order. Its competing phases and elements may have used any of our builds. Put on one zero, their energies agreed within 0.13 meV per atom in nine of ten, but about one magnetic run in fifty ended in another state."}, "notes": ["The moments are spins alone, and a site's is that within a sphere whose radius is about 0.4 of its atom's shortest bond.", "A label such as Ni1 counts that element's sites, in the structure's order.", "The polarisation is averaged over about 0.1 eV.", "Moments that are too large can reverse the polarisation's sign, as they do in iron.", "The values leave out spin–orbit coupling.", "In our tests r²SCAN made most magnetic metals' net moments too large, a few by over half. A weak moment can be several times too large, and even a large one may not be real."], "caution": "Some of these results are doubtful; see the notes after them.", "values": {"magnetic_order": "ferromagnetic", "kind_of_order_is_decided_in_this_method": false, "net_moment_μB_per_formula_unit": 0.65, "magnetisation_T": 0.054, "site_moments_μB": {"Ni1": 0.27, "Ni4": 0.08}, "spin_polarisation_at_fermi_level_percent": 20, "list_of_orders": [{"order": "spins opposed in all of the Ni1–Ni1 pairs at 10.77 Å", "energy_meV_per_magnetic_atom": -0.2}, {"order": "parallel spins", "energy_meV_per_magnetic_atom": 0}, {"order": "no moments", "energy_meV_per_magnetic_atom": 3.0}]}, "structure": {"cell": {"a": 3.617, "c": 10.765}, "sites": [["Ta", "2g", 0, 0, 0.3266], ["Ni", "1c", 0.5, 0.5, 0], ["Ni", "2e", 0, 0.5, 0.5], ["Ni", "2h", 0.5, 0.5, 0.3335], ["Ni", "4i", 0, 0.5, 0.1642], ["Ge", "1a", 0, 0, 0]], "relaxed_in": "r²SCAN", "starting_structure": "a calculated one from the Alexandria database"}, "ground_state": {"method": "r²SCAN", "program": "dft", "energy_above_hull_meV_per_atom": 54}, "notes_on_the_results": {"notes": ["By their coarse meshes of k-points, the list's energies can be several meV off.", "The magnetic order is undecided, since the lowest states are too close to rank with confidence. One of them has opposed spins and no net moment, and the values are for another. DFT often gives a metal weak moments that the real one lacks, so this one's may not be real.", "This is the lowest state found from seven collinear starts. The list's distances and energies, per magnetic atom, are from rougher runs with fewer k-points, on the structure relaxed from parallel spins. With the full k-points, and relaxed only where that promised a gain, the best other state lies 0.4 meV per magnetic atom higher. The atoms that count as magnetic here are 1/9 of the Ni.", "Its states at the Fermi level have no value with spin–orbit coupling, since the ground state and the further runs with it and without it don't all have the same net moment, which may or may not be the coupling's doing."]}}